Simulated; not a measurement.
{"formula": "Ca4Ga3Si", "space_group": "Pmm2", "property": "relaxed structure and formation energy", "method": {"name": "r²SCAN", "program": "dft", "known_error": "On alloys and other crystals with few anions or none in our tests, it missed measured formation enthalpies by 0.05 eV per atom and volumes by 1.5% on average. Its competing phases and elements may have used one too. Put on one zero, their energies agreed within 0.13 meV per atom in nine of ten, but about one magnetic run in fifty ended in another state."}, "notes": ["A learned potential took the relaxation's first steps, and DFT finished it. No distortion of lower symmetry was looked for, except any that an order of spins or orbitals brings, so the crystal may be unstable against one.", "The hull is built from a list of measured and predicted phases of these elements, in the same method. Most of those were relaxed by a learned potential and then loosely by DFT, which in a few left the potential's cell as it was.", "The states at the Fermi level are averaged over about 0.1 eV.", "A label such as Ca1 counts that element's sites, in the structure's order.", "The formation energy is relative to fcc Ca, α-Ga and diamond Si.", "Our list of phases has no other structure of this formula, so none was compared."], "structure": {"cell": {"a": 4.182, "b": 4.443, "c": 11.055}, "sites": [["Ca", "1a", 0, 0, 0], ["Ca", "1b", 0, 0.5, 0.499], ["Ca", "1c", 0.5, 0, 0.279], ["Ca", "1d", 0.5, 0.5, 0.7849], ["Ga", "1a", 0, 0, 0.7055], ["Ga", "1b", 0, 0.5, 0.206], ["Ga", "1c", 0.5, 0, 0.5769], ["Si", "1d", 0.5, 0.5, 0.0727]], "relaxed_in": "r²SCAN", "before_relaxation": {"source": "a calculated one from the Alexandria database", "space_group": "Pmm2", "cell": {"a": 4.12, "b": 4.49, "c": 11.219}, "sites": [["Ca", "1a", 0, 0, 0], ["Ca", "1b", 0, 0.5, 0.4954], ["Ca", "1c", 0.5, 0, 0.2769], ["Ca", "1d", 0.5, 0.5, 0.7868], ["Ga", "1a", 0, 0, 0.7112], ["Ga", "1b", 0, 0.5, 0.2046], ["Ga", "1c", 0.5, 0, 0.5681], ["Si", "1d", 0.5, 0.5, 0.071]]}}, "values": {"formation_energy_eV_per_atom": -0.56, "energy_above_hull_meV_per_atom": 9, "cohesive_energy_eV_per_atom": 3.25, "band_gap_eV": 0.0, "states_at_fermi_level_per_eV_per_atom": 0.54, "unenhanced_sommerfeld_coefficient_mJ_per_K2_per_mol_of_atoms": 1.27, "density_g_per_cm3": 3.21, "volume_Å3_per_atom": 25.68, "magnetic_order": "none", "dimensions_of_bonding": 3, "is_polar": true, "nearest_neighbours_Å": {"Ga–Ga": 2.53, "Ga–Si": 2.56, "Ca–Si": 3.15, "Ca–Ga": 3.16}, "neighbours": {"Ca1": "4 Si at 3.15 Å, 3 Ga (2 at 3.18 and 1 at 3.26 Å) and 6 Ca (2 at 3.73 and 4 at 3.87 Å)", "Ca2": "7 Ga (4 at 3.17, 2 at 3.19 and 1 at 3.24 Å) and 6 Ca (2 at 3.79 and 4 at 3.90 Å)", "Ca3": "5 Ga (4 at 3.16 and 1 at 3.29 Å), 2 Si at 3.18 Å and 6 Ca (2 at 3.73 and 4 at 3.90 Å)", "Ca4": "6 Ga (4 at 3.17 and 2 at 3.20 Å), 1 Si at 3.18 Å and 6 Ca (2 at 3.79 and 4 at 3.87 Å)", "Ga1 and Ga3": "2 Ga at 2.53 Å (112° apart) and 7 Ca at 3.17 to 3.29 Å", "Ga2": "2 Si at 2.56 Å (110° apart) and 7 Ca (4 at 3.16, 2 at 3.18 and 1 at 3.24 Å)", "Si": "2 Ga at 2.56 Å (110° apart) and 7 Ca (4 at 3.15 and 3 at 3.18 Å)"}, "lowest_mixture_of_other_formulas": [{"formula": "CaGa", "space_group": "Cmcm", "share_of_atoms": 0.5, "formation_energy_eV_per_atom": -0.534, "structure_is_from": "the Materials Project"}, {"formula": "Ca2GaSi", "space_group": "Amm2", "share_of_atoms": 0.5, "formation_energy_eV_per_atom": -0.604, "structure_is_from": "the Materials Project"}], "energy_above_that_mixture_meV_per_atom": 9}, "notes_on_the_results": {"notes": ["The relaxed crystal is itself among the listed phases, one from Alexandria.", "No moments survive from a start with parallel spins."]}, "run_times": {"relaxation_and_ground_state": ["The learned potential PET-MAD, first guess at the structure, which DFT may not use (8 atoms): 12 s on 4 vCPUs (Intel Xeon).", "r²SCAN single point, 4 runs (8 atoms): from 20 s (168 k-points, light settings) to 46 s (432 k-points) on 4 vCPUs (AMD EPYC), summing to 2.1 min.", "r²SCAN relaxation, 2 runs (8 atoms): 21 s (196 k-points, 6 steps) and 22 s (432 k-points, 5 steps) on 16 vCPUs (AMD EPYC).", "r²SCAN single point with band energies (8 atoms, 240 k-points, bands at 219 k-points): 13 s on 16 vCPUs (AMD EPYC).", "Together these used 24 vCPU-minutes."]}}